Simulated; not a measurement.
{"material": "amorphous Al₀.₇Ta₀.₃O₁.₈ on monolayer MoTe₂", "family": "amorphous insulators on monolayer channels", "design": {"channel": "MoTe2", "host": "Al", "guest": "Ta", "share": 0.3, "nitrogen": 0}, "what": "one periodic stack of amorphous Al₀.₇Ta₀.₃O₁.₈ and monolayer MoTe₂, with two interfaces", "formula": "Al38Mo12Ta16H8O101Te24", "method": "A stack is periodic, with one perfect trigonal prismatic sheet of 12 formula units between the two faces of a film of the insulator. The film was melted and quenched alone by the learned potential PET-MAD, with every mass set to 25 u, and four hydrogens on each face, which extra anions balance (two H₂O in an oxide). Restraints kept it within 21 Å, the anions apart, and each hydrogen on an anion near its face. That potential, with D3's dispersion, laid the sheet on the film and set the stack's height. Then r²SCAN+rVV10 relaxed its atoms for up to about eight steps at Γ, and r²SCAN at one other k-point lined up the sheet and the film's middle by the potentials at their atoms. The insulator's edges are medians over 6 cells of the glass alone, which PET-MAD quenched and r²SCAN relaxed. They are from PBE0 with 1/ε∞ of exact exchange, in one snapshot of PET-MAD's zero-point and 300 K vibrations. The sheet is cut from the 2H crystal, as r²SCAN+rVV10 relaxes that. Its edges are the free sheet's in HSE06, each moved as spin–orbit coupling moves r²SCAN's. The code is our DFT code, but for the crystal, the spin–orbit shifts and the glass's ε∞, which are VASP's.", "check_against_measurements": {"summary": "This method failed its check, against 20 barriers for holes by photoemission on MoS₂ and WS₂ of one or more layers. A change of insulator was 1.31 eV off (root mean square), where 0.5 was allowed and predicting no change gives 1.28. The values were 1.0 eV off, and the worst, one each of TiO₂ and ZnO, 2.5 eV. Three changes of channel on silica were 0.95 eV off, against 0.57. Six conduction edges by internal photoemission were from 0.4 eV too low to 1.4 eV too high. These figures are from before hydrogen was tethered to the anions in the melt. The channel's gap, which the barrier for electrons subtracts, is unchecked, as are the density, the permittivity and the bonds.", "properties": {}}, "caveats": ["The barriers rest on the dipoles of the film's faces, which the potential and the assumed amount of hydrogen set, and the standard errors leave that out. The potential feels no long-range field, and nothing keeps a film unpolarised. So a stack's barriers are for the film's middle, between faces whose own can differ by 2 eV. An insulator that is grown on a sheet may meet it quite differently, and its screening of the sheet's gap isn't included.", "A stack has a gap if r²SCAN gives it over 0.3 eV at its one k-point. The others are averaged in, and the mean is unsound if they are the majority.", "By our own rule, a cell is partly crystallised if its cations' strongest Bragg peak is over half a perfect crystal's. Glassy ones have 0.15 to 0.4 of it, and some lie between.", "The hybrid's gaps of these glasses can miss those of real films by about 2 eV either way. Silica's is 9.9 eV against a measured 8.9 (Afanas'ev and Stesmans, 2000).", "The quick quench leaves defects in some films, such as molecules of water, or silicon with under four anions."], "this_stack": {"electron_barrier_ev": 0.914, "hole_barrier_ev": 4.357, "r2scan_gap_at_one_k_point_ev": 1.526}, "mean_of_all_stacks": {"electron_barrier_ev": 1.264, "hole_barrier_ev": 4.007, "percent_with_a_gap": 100.0}, "partly_crystallised": false, "strongest_bragg_peak_of_the_cations": 0.181, "closest_pair_across_without_hydrogen": {"atoms": "Te–O", "angstrom": 2.96}, "hydrogens_on_no_anion": 0, "oxygens_with_two_or_more_hydrogens": 1, "quench_ps": 13.8, "structure_from_learned_potential": {"lattice_angstrom": [[12.271, 0.0, 0.0], [-6.135, 10.627, 0.0], [0.0, 0.0, 27.265]], "sites_fractional": [["Mo", 0.1634, 0.6641, 0.0613], ["Te", 0.8314, 0.3314, 0.9941], ["Te", 0.8286, 0.3301, 0.1261], ["Mo", 0.3302, 0.9973, 0.06], ["Te", 0.9974, 0.6641, 0.9946], ["Te", 0.9961, 0.6633, 0.1267], ["Mo", 0.1636, 0.1635, 0.0606], ["Te", 0.8322, 0.8321, 0.9964], ["Te", 0.8312, 0.8311, 0.1267], ["Mo", 0.3292, 0.4965, 0.0621], ["Te", 0.9968, 0.1645, 0.9948], ["Te", 0.9982, 0.1642, 0.1272], ["Mo", 0.496, 0.8308, 0.0612], ["Te", 0.1636, 0.4966, 0.9962], ["Te", 0.1624, 0.4971, 0.1273], ["Mo", 0.4974, 0.3309, 0.0599], ["Te", 0.1631, 0.9967, 0.9944], ["Te", 0.1638, 0.9967, 0.1261], ["Mo", 0.6634, 0.6643, 0.0612], ["Te", 0.3298, 0.3315, 0.9949], ["Te", 0.3309, 0.3288, 0.1268], ["Mo", 0.8313, 0.9985, 0.0613], ["Te", 0.4944, 0.6624, 0.9963], ["Te", 0.497, 0.6647, 0.1271], ["Mo", 0.6643, 0.1641, 0.0595], ["Te", 0.3297, 0.8289, 0.9946], ["Te", 0.3299, 0.8323, 0.1268], ["Mo", 0.8298, 0.4974, 0.0603], ["Te", 0.4971, 0.1637, 0.9937], ["Te", 0.4985, 0.1638, 0.1251], ["Mo", 0.9982, 0.8307, 0.061], ["Te", 0.6639, 0.4994, 0.9943], ["Te", 0.663, 0.4966, 0.1263], ["Mo", 0.9963, 0.3303, 0.0613], ["Te", 0.6636, 0.9951, 0.9947], ["Te", 0.6637, 0.9988, 0.1265], ["Al", 0.1768, 0.1627, 0.4511], ["O", 0.7421, 0.1831, 0.7587], ["O", 0.0257, 0.2444, 0.7799], ["Al", 0.9702, 0.7044, 0.7122], ["O", 0.3346, 0.0861, 0.2239], ["Al", 0.3915, 0.761, 0.7389], ["Ta", 0.8565, 0.9332, 0.6933], ["O", 0.4098, 0.6277, 0.5434], ["O", 0.8129, 0.4884, 0.5042], ["O", 0.1113, 0.7826, 0.674], ["Ta", 0.195, 0.0075, 0.8024], ["Al", 0.6388, 0.8667, 0.7735], ["Al", 0.7672, 0.1607, 0.6066], ["Al", 0.8004, 0.3423, 0.5231], ["O", 0.5057, 0.2372, 0.6006], ["O", 0.8311, 0.4142, 0.818], ["O", 0.2949, 0.7233, 0.5077], ["Al", 0.001, 0.4442, 0.5866], ["O", 0.5321, 0.8341, 0.6119], ["O", 0.6782, 0.1015, 0.6604], ["O", 0.8505, 0.9704, 0.3932], ["O", 0.5254, 0.9245, 0.763], ["Al", 0.461, 0.3694, 0.494], ["O", 0.3179, 0.6123, 0.7002], ["O", 0.707, 0.7541, 0.4489], ["O", 0.3911, 0.9017, 0.8572], ["Al", 0.0724, 0.3116, 0.5294], ["O", 0.2089, 0.5457, 0.8839], ["O", 0.9246, 0.2784, 0.6162], ["O", 0.5002, 0.9935, 0.5398], ["O", 0.1285, 0.8992, 0.2891], ["O", 0.0381, 0.5927, 0.7481], ["O", 0.2313, 0.1432, 0.3926], ["O", 0.3365, 0.0726, 0.54], ["O", 0.8725, 0.9203, 0.5178], ["O", 0.8839, 0.5575, 0.68], ["Al", 0.2107, 0.7185, 0.6441], ["O", 0.1832, 0.0207, 0.7311], ["Al", 0.263, 0.2491, 0.3417], ["Al", 0.1439, 0.7051, 0.5075], ["O", 0.117, 0.8237, 0.5257], ["O", 0.0617, 0.9596, 0.5696], ["Al", 0.522, 0.5836, 0.5513], ["O", 0.1098, 0.014, 0.4713], ["O", 0.656, 0.4966, 0.6256], ["O", 0.2821, 0.8413, 0.5941], ["O", 0.6592, 0.4425, 0.3], ["Al", 0.6608, 0.0282, 0.5254], ["O", 0.945, 0.3418, 0.5257], ["O", 0.1923, 0.5386, 0.4029], ["O", 0.4674, 0.1506, 0.4038], ["Al", 0.295, 0.5861, 0.8315], ["O", 0.6599, 0.6797, 0.3641], ["O", 0.4101, 0.4843, 0.6386], ["O", 0.7942, 0.9845, 0.7537], ["Al", 0.2361, 0.8005, 0.8256], ["O", 0.6159, 0.8891, 0.8401], ["O", 0.36, 0.0833, 0.3243], ["O", 0.2133, 0.3411, 0.3722], ["O", 0.0421, 0.175, 0.5564], ["O", 0.6912, 0.8309, 0.6771], ["Al", 0.7728, 0.4571, 0.6373], ["Al", 0.955, 0.0199, 0.5684], ["Ta", 0.5982, 0.5769, 0.4211], ["O", 0.8851, 0.7459, 0.8712], ["O", 0.074, 0.6636, 0.8441], ["O", 0.6206, 0.1346, 0.8443], ["O", 0.1563, 0.4255, 0.584], ["O", 0.0727, 0.6605, 0.345], ["Al", 0.2447, 0.0581, 0.277], ["O", 0.3229, 0.8168, 0.6928], ["O", 0.9032, 0.6729, 0.777], ["O", 0.9372, 0.1217, 0.6912], ["Ta", 0.431, 0.8099, 0.5588], ["O", 0.2714, 0.269, 0.7563], ["O", 0.6903, 0.3208, 0.6742], ["O", 0.5129, 0.715, 0.7528], ["O", 0.9296, 0.8003, 0.3707], ["O", 0.7483, 0.0207, 0.5785], ["Ta", 0.2754, 0.5106, 0.6471], ["Al", 0.3106, 0.0587, 0.3875], ["O", 0.4473, 0.3067, 0.6902], ["Al", 0.9479, 0.5609, 0.8015], ["Al", 0.0041, 0.2738, 0.6674], ["O", 0.2378, 0.8845, 0.7715], ["O", 0.4503, 0.4106, 0.5594], ["Ta", 0.0788, 0.8144, 0.3481], ["O", 0.5351, 0.3933, 0.4304], ["O", 0.8719, 0.9413, 0.6228], ["O", 0.9157, 0.8245, 0.7131], ["O", 0.8616, 0.2179, 0.3875], ["O", 0.9093, 0.7431, 0.4778], ["Ta", 0.2149, 0.9526, 0.5765], ["Al", 0.1739, 0.3334, 0.7559], ["O", 0.6907, 0.1924, 0.554], ["O", 0.5246, 0.2631, 0.5017], ["Al", 0.2388, 0.5656, 0.5406], ["Al", 0.0791, 0.5785, 0.3968], ["Al", 0.4553, 0.566, 0.7809], ["Al", 0.9827, 0.4898, 0.6996], ["Al", 0.884, 0.1713, 0.749], ["Al", 0.6884, 0.8612, 0.6113], ["O", 0.4283, 0.5505, 0.4158], ["O", 0.7244, 0.2775, 0.4607], ["O", 0.4433, 0.0746, 0.7059], ["O", 0.0723, 0.6631, 0.4491], ["Al", 0.7101, 0.8143, 0.5084], ["Al", 0.8026, 0.3156, 0.4037], ["Al", 0.5062, 0.1498, 0.5478], ["O", 0.0931, 0.5797, 0.5484], ["O", 0.0547, 0.2092, 0.4518], ["O", 0.5655, 0.2105, 0.2706], ["Ta", 0.8868, 0.1128, 0.4283], ["O", 0.1968, 0.1641, 0.2897], ["O", 0.4316, 0.328, 0.3348], ["O", 0.019, 0.9629, 0.8087], ["O", 0.1876, 0.9069, 0.8552], ["Ta", 0.8825, 0.5933, 0.4529], ["O", 0.191, 0.4432, 0.4934], ["Al", 0.583, 0.2765, 0.4401], ["Ta", 0.2695, 0.9489, 0.6989], ["O", 0.662, 0.7314, 0.5675], ["Ta", 0.4916, 0.37, 0.6249], ["O", 0.7698, 0.0767, 0.4763], ["O", 0.5862, 0.2677, 0.7669], ["O", 0.296, 0.6575, 0.6068], ["O", 0.5892, 0.8603, 0.5134], ["O", 0.0868, 0.5413, 0.6482], ["O", 0.6661, 0.7214, 0.9103], ["O", 0.8449, 0.4271, 0.5888], ["O", 0.3037, 0.3131, 0.4696], ["Al", 0.5428, 0.9797, 0.8269], ["O", 0.5112, 0.4612, 0.7778], ["O", 0.5637, 0.5487, 0.4934], ["O", 0.753, 0.5642, 0.4105], ["O", 0.2983, 0.7102, 0.7971], ["Ta", 0.5236, 0.2473, 0.3327], ["Al", 0.7031, 0.2653, 0.8076], ["O", 0.3504, 0.1553, 0.8105], ["Al", 0.0101, 0.8879, 0.5061], ["O", 0.9193, 0.4711, 0.4067], ["O", 0.939, 0.3337, 0.7101], ["O", 0.2074, 0.8992, 0.3925], ["O", 0.7112, 0.7669, 0.8069], ["O", 0.6732, 0.3069, 0.3728], ["O", 0.2837, 0.4802, 0.7841], ["Ta", 0.8794, 0.7961, 0.8116], ["Ta", 0.2591, 0.4427, 0.427], ["O", 0.2557, 0.024, 0.6402], ["Ta", 0.4339, 0.2931, 0.7595], ["Al", 0.6041, 0.7469, 0.8587], ["O", 0.4547, 0.6216, 0.8429], ["Al", 0.796, 0.8079, 0.3909], ["Ta", 0.6228, 0.1729, 0.7076], ["O", 0.1636, 0.3579, 0.6865], ["H", 0.4948, 0.1578, 0.2485], ["H", 0.3396, 0.156, 0.206], ["H", 0.7319, 0.442, 0.287], ["H", 0.6896, 0.509, 0.3245], ["H", 0.1247, 0.5314, 0.8834], ["H", 0.7438, 0.7209, 0.904], ["H", 0.3797, 0.9603, 0.8772], ["H", 0.0427, 0.6997, 0.8682]]}, "structure_after_r2scan": {"lattice_angstrom": [[12.271, 0.0, 0.0], [-6.135, 10.627, 0.0], [0.0, 0.0, 27.265]], "sites_fractional": [["Mo", 0.1614, 0.6233, 0.0624], ["Te", 0.8303, 0.2921, 0.9957], ["Te", 0.8274, 0.291, 0.1275], ["Mo", 0.3283, 0.9586, 0.0617], ["Te", 0.9966, 0.6249, 0.996], ["Te", 0.9951, 0.6229, 0.1286], ["Mo", 0.1607, 0.1227, 0.0622], ["Te", 0.8324, 0.7914, 0.999], ["Te", 0.829, 0.7908, 0.128], ["Mo", 0.3278, 0.4583, 0.063], ["Te", 0.9951, 0.1246, 0.9962], ["Te", 0.9954, 0.1243, 0.1287], ["Mo", 0.4961, 0.7912, 0.0619], ["Te", 0.1614, 0.4563, 0.9969], ["Te", 0.161, 0.4575, 0.129], ["Mo", 0.497, 0.2919, 0.0612], ["Te", 0.1614, 0.9575, 0.9957], ["Te", 0.1621, 0.957, 0.1285], ["Mo", 0.6599, 0.6231, 0.0623], ["Te", 0.3277, 0.2916, 0.9965], ["Te", 0.3294, 0.2907, 0.1272], ["Mo", 0.8289, 0.9591, 0.0625], ["Te", 0.4925, 0.6223, 0.9962], ["Te", 0.4954, 0.6254, 0.1286], ["Mo", 0.6627, 0.1241, 0.0609], ["Te", 0.3282, 0.7904, 0.9962], ["Te", 0.329, 0.7921, 0.1276], ["Mo", 0.8284, 0.4586, 0.0617], ["Te", 0.4954, 0.1244, 0.9951], ["Te", 0.4979, 0.1249, 0.1265], ["Mo", 0.9987, 0.7908, 0.063], ["Te", 0.6624, 0.4597, 0.9953], ["Te", 0.6615, 0.4571, 0.1279], ["Mo", 0.9955, 0.2908, 0.0627], ["Te", 0.6627, 0.957, 0.9954], ["Te", 0.662, 0.9588, 0.1278], ["Al", 0.1737, 0.1692, 0.4523], ["O", 0.7495, 0.1957, 0.758], ["O", 0.0336, 0.2601, 0.7786], ["Al", 0.9689, 0.7097, 0.711], ["O", 0.3397, 0.1079, 0.227], ["Al", 0.3951, 0.7729, 0.7371], ["Ta", 0.8613, 0.9456, 0.6933], ["O", 0.4063, 0.6301, 0.5433], ["O", 0.8102, 0.491, 0.5048], ["O", 0.1096, 0.7897, 0.673], ["Ta", 0.1987, 0.0217, 0.8017], ["Al", 0.6437, 0.8806, 0.7702], ["Al", 0.7682, 0.1664, 0.6068], ["Al", 0.7998, 0.3456, 0.5229], ["O", 0.5067, 0.2376, 0.601], ["O", 0.8346, 0.4263, 0.8149], ["O", 0.2944, 0.7288, 0.5073], ["Al", 0.003, 0.447, 0.5855], ["O", 0.5293, 0.8386, 0.6123], ["O", 0.6823, 0.1037, 0.6609], ["O", 0.8467, 0.9753, 0.3939], ["O", 0.5317, 0.9423, 0.7588], ["Al", 0.4582, 0.373, 0.494], ["O", 0.3239, 0.6239, 0.6975], ["O", 0.7054, 0.7592, 0.45], ["O", 0.3954, 0.9143, 0.8547], ["Al", 0.0646, 0.3043, 0.5223], ["O", 0.2206, 0.5631, 0.8834], ["O", 0.9262, 0.2829, 0.6152], ["O", 0.4976, 0.9974, 0.5395], ["O", 0.1274, 0.911, 0.2907], ["O", 0.0428, 0.5995, 0.747], ["O", 0.226, 0.1493, 0.3939], ["O", 0.3345, 0.0787, 0.5393], ["O", 0.868, 0.925, 0.5181], ["O", 0.8834, 0.5602, 0.6799], ["Al", 0.2088, 0.7246, 0.6442], ["O", 0.188, 0.035, 0.7301], ["Al", 0.2547, 0.2558, 0.3434], ["Al", 0.1437, 0.7111, 0.5067], ["O", 0.1179, 0.8305, 0.5247], ["O", 0.056, 0.9608, 0.5696], ["Al", 0.5151, 0.5826, 0.5561], ["O", 0.1047, 0.0202, 0.4724], ["O", 0.6578, 0.4972, 0.6238], ["O", 0.281, 0.8496, 0.5941], ["O", 0.6483, 0.4621, 0.3044], ["Al", 0.6578, 0.0316, 0.5259], ["O", 0.9438, 0.3434, 0.5241], ["O", 0.1947, 0.5513, 0.4027], ["O", 0.4638, 0.1591, 0.4045], ["Al", 0.3036, 0.6021, 0.8308], ["O", 0.6611, 0.6826, 0.3655], ["O", 0.4261, 0.508, 0.6323], ["O", 0.8012, 0.0009, 0.7525], ["Al", 0.2396, 0.8131, 0.8247], ["O", 0.6207, 0.9043, 0.8357], ["O", 0.3563, 0.0999, 0.325], ["O", 0.1983, 0.3405, 0.3761], ["O", 0.0435, 0.1815, 0.5586], ["O", 0.6929, 0.8464, 0.679], ["Al", 0.7734, 0.4571, 0.6373], ["Al", 0.9529, 0.025, 0.5686], ["Ta", 0.5967, 0.5817, 0.4231], ["O", 0.8893, 0.754, 0.8676], ["O", 0.079, 0.6761, 0.8428], ["O", 0.6225, 0.1472, 0.8421], ["O", 0.1587, 0.4345, 0.5848], ["O", 0.0718, 0.6689, 0.3443], ["Al", 0.24, 0.0708, 0.2772], ["O", 0.3221, 0.8247, 0.6921], ["O", 0.908, 0.6818, 0.7749], ["O", 0.9497, 0.1323, 0.6895], ["Ta", 0.4286, 0.8137, 0.5589], ["O", 0.2754, 0.2803, 0.7571], ["O", 0.69, 0.3193, 0.673], ["O", 0.516, 0.7285, 0.7508], ["O", 0.9292, 0.8059, 0.3737], ["O", 0.746, 0.0251, 0.5784], ["Ta", 0.2837, 0.5222, 0.6446], ["Al", 0.308, 0.0673, 0.3876], ["O", 0.4454, 0.3178, 0.689], ["Al", 0.954, 0.5729, 0.8007], ["Al", 0.0148, 0.2828, 0.6643], ["O", 0.2368, 0.8948, 0.7699], ["O", 0.4447, 0.4064, 0.559], ["Ta", 0.0779, 0.8227, 0.3485], ["O", 0.533, 0.3984, 0.4315], ["O", 0.8687, 0.9452, 0.6224], ["O", 0.9164, 0.833, 0.7126], ["O", 0.8611, 0.2241, 0.3881], ["O", 0.9052, 0.7448, 0.4806], ["Ta", 0.213, 0.959, 0.576], ["Al", 0.182, 0.3489, 0.7553], ["O", 0.6901, 0.1958, 0.5538], ["O", 0.5241, 0.2675, 0.5016], ["Al", 0.2358, 0.5691, 0.5401], ["Al", 0.0784, 0.5875, 0.3959], ["Al", 0.4639, 0.5813, 0.7802], ["Al", 0.9856, 0.4959, 0.699], ["Al", 0.8925, 0.1873, 0.7473], ["Al", 0.6862, 0.8669, 0.6128], ["O", 0.4277, 0.5559, 0.4148], ["O", 0.7241, 0.2829, 0.4603], ["O", 0.4425, 0.0813, 0.7033], ["O", 0.072, 0.6717, 0.4483], ["Al", 0.7057, 0.8148, 0.5102], ["Al", 0.8009, 0.3224, 0.4027], ["Al", 0.504, 0.153, 0.5473], ["O", 0.0904, 0.5828, 0.5464], ["O", 0.0467, 0.2133, 0.4584], ["O", 0.5562, 0.2292, 0.2715], ["Ta", 0.8818, 0.1169, 0.4291], ["O", 0.1861, 0.1709, 0.2921], ["O", 0.4227, 0.3408, 0.3377], ["O", 0.0215, 0.9729, 0.8066], ["O", 0.191, 0.9194, 0.8532], ["Ta", 0.8813, 0.5973, 0.454], ["O", 0.1876, 0.4478, 0.4928], ["Al", 0.5827, 0.2819, 0.44], ["Ta", 0.2679, 0.9571, 0.6978], ["O", 0.6576, 0.7342, 0.5695], ["Ta", 0.4931, 0.3713, 0.6234], ["O", 0.7627, 0.0798, 0.4755], ["O", 0.5888, 0.2752, 0.764], ["O", 0.2941, 0.6668, 0.6052], ["O", 0.5863, 0.8632, 0.5141], ["O", 0.0873, 0.55, 0.6472], ["O", 0.6781, 0.7576, 0.9106], ["O", 0.8461, 0.429, 0.5882], ["O", 0.3007, 0.319, 0.4701], ["Al", 0.5467, 0.9934, 0.8243], ["O", 0.5167, 0.4732, 0.7768], ["O", 0.5591, 0.5542, 0.4955], ["O", 0.7504, 0.5673, 0.4129], ["O", 0.3045, 0.7246, 0.7953], ["Ta", 0.5193, 0.2641, 0.3335], ["Al", 0.7071, 0.2776, 0.806], ["O", 0.3579, 0.1676, 0.8095], ["Al", 0.0071, 0.8916, 0.5066], ["O", 0.9196, 0.4775, 0.4071], ["O", 0.9461, 0.34, 0.7074], ["O", 0.2065, 0.9079, 0.3927], ["O", 0.7144, 0.7788, 0.8043], ["O", 0.6703, 0.3139, 0.3732], ["O", 0.292, 0.496, 0.7828], ["Ta", 0.8822, 0.8058, 0.8089], ["Ta", 0.2583, 0.4531, 0.4271], ["O", 0.2511, 0.0326, 0.6392], ["Ta", 0.4378, 0.3044, 0.7591], ["Al", 0.6126, 0.7664, 0.8574], ["O", 0.464, 0.6384, 0.8413], ["Al", 0.795, 0.8132, 0.3922], ["Ta", 0.6225, 0.1723, 0.7079], ["O", 0.1741, 0.3704, 0.6844], ["H", 0.4813, 0.1778, 0.2496], ["H", 0.3375, 0.1656, 0.2036], ["H", 0.7278, 0.4777, 0.2915], ["H", 0.6613, 0.5357, 0.3229], ["H", 0.1344, 0.5408, 0.8868], ["H", 0.7545, 0.7536, 0.9074], ["H", 0.3883, 0.971, 0.8775], ["H", 0.0463, 0.7095, 0.8676]]}, "definitions": "The barrier for holes is the channel's valence edge less the insulator's, and that for electrons is the insulator's conduction edge less the channel's. By our own rule, the glass's valence edge passes over one filled level for every 20 anions, which in oxides usually puts it 0.2 to 0.7 eV under the highest, and with nitrogen can put it further. Its conduction edge passes over up to as many empty levels that are spread over fewer than ten atoms.", "run_times": ["r²SCAN and HSE06 on the channel in our DFT code, 2 runs (3 to 12 atoms): 17 to 235 s each on 16 vCPUs (AMD EPYC, Intel Xeon).", "melt, quench and vibrations of the glass with PET-MAD, 6 runs (112 atoms): 2,034 to 2,178 s each on 4 vCPUs (AMD EPYC).", "r²SCAN relaxation of the glass in our DFT code, 6 runs (112 atoms): 104 to 454 s each on 16 vCPUs (AMD EPYC, Intel Xeon).", "levels of the glass in our DFT code, once with HSE06 and twice with dielectric-dependent PBE0, 6 runs (112 atoms): 170 to 621 s each on 16 vCPUs (AMD EPYC, Intel Xeon).", "melt and quench of the film with PET-MAD, 16 runs (163 atoms): 2,739 to 3,248 s each on 4 vCPUs (AMD EPYC).", "relaxation of the sheet on the film with PET-MAD and D3, 16 runs (199 atoms): 315 to 907 s each on 4 vCPUs (AMD EPYC, Intel Xeon).", "r²SCAN+rVV10 relaxation of the stack in our DFT code, 16 runs (199 atoms): 102 to 354 s each on 16 vCPUs (AMD EPYC, Intel Xeon)."]}